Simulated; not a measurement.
{"formula": "Mg5Au4Al", "space_group": "P4/mmm", "property": "Bader charges", "method": {"name": "r²SCAN, with Bader's analysis of the density", "program": "our DFT code", "known_error": "In our tests on over 100 crystals, our DFT code's and VASP's mean charges of an element differed by 0.01 e in the median, and by about 0.3 e at most, in perchlorates, where our DFT code's match a calculation with all the electrons."}, "notes": ["Sites are numbered by element in the order of the structure's list, and are given only where an element's atoms differ by 0.05 e or more.", "A Bader charge is not an oxidation state: in a salt it's usually smaller, and in an alloy it also counts how the atoms share the space.", "Our own script averages the atoms' charges, and gives any maximum of the density on a bond between two like atoms of a non-metal or metalloid to those atoms.", "Electrons between the atoms, as in an electride, count as an atom's unless the density has a maximum there.", "The values leave out spin–orbit coupling."], "structure": {"cell": {"a": 3.345, "c": 15.864}, "sites": [["Mg", "1a", 0, 0, 0], ["Mg", "2g", 0, 0, 0.1987], ["Mg", "2g", 0, 0, 0.3931], ["Au", "2h", 0.5, 0.5, 0.1002], ["Au", "2h", 0.5, 0.5, 0.3018], ["Al", "1d", 0.5, 0.5, 0.5]], "relaxed_in": "r²SCAN", "starting_structure": "a calculated one from the Alexandria database"}, "values": {"mean_charges_e": {"Mg": 1.6, "Au": -1.74, "Al": -1.08}, "charges_of_unlike_sites_e": {"Au1": -1.64, "Au2": -1.83}, "mean_basin_volumes_Å3": {"Mg": 5.8, "Au": 30.2, "Al": 27.9}}, "ground_state": {"method": "r²SCAN", "program": "our DFT code", "energy_above_hull_meV_per_atom": 78, "magnetic_order": "none"}, "run_times": {"this_property": ["Our DFT code, r²SCAN single point with Bader charges (10 atoms, 484 k-points): 16 s on 4 vCPUs (AMD EPYC)."]}}